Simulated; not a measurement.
{"material": "amorphous Hf₅₆Al₄₄ oxide", "nominal_atomic_percent": {"Al": 15.83, "Hf": 20.14, "O": 64.03}, "how_its_cells_were_made": "The learned potential PET-MAD-S 1.6 cooled 6 melts of about 101 atoms (starting temperature 4000 to 4400 K) at 89 to 97 K/ps, with its pressure corrected to DFT's, to 45% of their starting temperature, and then to 300 K in a few ps. VASP, in r²SCAN+rVV10 without spin, then relaxed each glass's atoms and volume at 0 K. Springs kept the hot anions from pairing. So fast a quench leaves more disorder than a real glass has, and the composition may really crystallise or unmix.", "cells": 6, "density": {"method": "The volume that VASP's r²SCAN+rVV10 gave after the learned potential's quench.", "known_error": "It was 4% from the measured density (root mean square) in 45 oxide glasses and dense films.", "g_per_cm3": 7.32}, "thermal_conductivity": {"method": "Calculated by the harmonic theory of Allen and Feldman, in r²SCAN+rVV10 without spin, by our plane-wave PAW DFT code. That relaxed each cell's atoms again at its volume, to 0.003 eV/Å, and found its force constants by perturbation theory, at 500 eV and Γ. They were interpolated to 4×4×4 wavevectors, with the long-ranged forces of the Born charges. A mode's diffusivity sums its couplings to the others by the heat flux, and we gave that sum's delta function a Gaussian's standard deviation of 1.3 meV, which is four spacings of the lower half of the modes. The modes have Bose–Einstein statistics, and the structure is frozen at every temperature. Anharmonicity, the long free paths of sound waves, any electrons' heat and a film's interfaces are left out.", "known_error": "It usually reads low, and it failed its check on films. For about 55 bulk oxide glasses at room temperature, it gave a median 0.8 of the measured value, and 0.65 to 1.1 for eight in ten. About a quarter of those were measured as diffusivities, which we multiplied by our own heat capacities. For 19 oxide and nitride films the median was 0.8 too, but that range was 0.5 to 1.6, and it predicted the changes between one laboratory's films no better than assuming none. In–Zn and In–Ga–Zn oxides read 0.45 to 0.75, and no oxide of Hf or Zr could be checked. Other temperatures are nearly unchecked, and the cold values can be much lower still, as Si₃N₄'s was at 100 K.", "numerical_tests": "In tests on three to fourteen oxide cells each, other k-points, a higher cutoff or HSE06 moved the value at 300 K by under 2%. Twice the atoms moved Al₂O₃'s by 2%, and SiO₂'s by −1 ± 8%. VASP's force constants, with our own sum, agreed within 3% in two cells.", "at_300_k_w_per_m_k": 0.904, "its_standard_error_over_the_cells": 0.02, "by_cell_at_300_k_w_per_m_k": {"1": 0.988, "2": 0.885, "3": 0.847, "4": 0.911, "5": 0.897, "6": 0.899}, "thermal_diffusivity_at_300_k_mm2_per_s": 0.351, "by_temperature_w_per_m_k": {"100 K": 0.379, "150 K": 0.562, "200 K": 0.709, "250 K": 0.821, "300 K": 0.904, "400 K": 1.01, "500 K": 1.07, "600 K": 1.11}}, "minimum_thermal_conductivity": {"method": "Cahill and Pohl's formula, for comparison, with the speeds of sound from Voigt's averages of VASP's r²SCAN+rVV10 elastic constants. For those a learned potential proposed how the ions follow a strain.", "known_error": "For about 75 oxides and nitrides, the value at 300 K was a median 1.0 times the measured one, and 0.7 to 1.6 for eight in ten. Such cells' Young's moduli average about a fifth under the measured ones, so the speeds are probably a tenth low.", "longitudinal_and_transverse_speeds_km_per_s": [5.51, 2.86], "at_300_k_w_per_m_k": 1.1, "at_high_temperature_w_per_m_k": 1.2}, "thermodynamics": {"method": "Our harmonic sums over the same r²SCAN+rVV10 modes of our DFT code, at constant volume.", "known_error": "They weren't checked against measurements. They leave out anharmonicity, expansion, the glass transition and the configurational entropy.", "heat_capacity_j_per_g_k": {"100 K": 0.13, "150 K": 0.203, "200 K": 0.266, "250 K": 0.315, "300 K": 0.352, "400 K": 0.401, "500 K": 0.429, "600 K": 0.447}, "vibrational_entropy_at_300_k_j_per_k_and_mole_of_atoms": 17.4, "zero_point_energy_mev_per_atom": 76.9}, "vibrations": {"method": "Our sums over the same harmonic r²SCAN+rVV10 modes and Allen–Feldman diffusivities of our DFT code, with the cells pooled. A participation ratio is 1 where all atoms share a mode's energy equally.", "known_error": "They weren't checked against measurements. In four cells of various glasses, VASP's wavenumbers agreed within about 5 cm⁻¹ (root mean square). So small a cell describes the lowest band poorly, and overstates a localised mode's participation ratio.", "columns": ["per cent of the modes", "their mean diffusivity in mm²/s", "per cent of the conductivity at 300 K", "their mean participation ratio at Γ", "per cent of the infrared intensity at Γ, by the Born charges of every cell"], "by_wavenumber_per_cm": {"0 to 50": [1.3, 0.86, 4.5, 0.12, 0.1], "50 to 100": [6.1, 0.481, 11.5, 0.18, 0.7], "100 to 150": [7.8, 0.367, 11.1, 0.21, 1.3], "150 to 200": [7.2, 0.334, 9.0, 0.31, 3.0], "200 to 250": [7.2, 0.324, 8.5, 0.39, 5.8], "250 to 300": [6.9, 0.345, 8.3, 0.4, 6.1], "300 to 350": [7.0, 0.357, 8.2, 0.41, 9.1], "350 to 400": [7.1, 0.354, 7.8, 0.39, 8.9], "400 to 450": [6.8, 0.339, 6.6, 0.39, 8.7], "450 to 500": [6.9, 0.325, 5.9, 0.38, 10.6], "500 to 550": [6.6, 0.309, 4.9, 0.36, 9.9], "550 to 600": [5.9, 0.299, 3.9, 0.33, 9.8], "600 to 650": [4.6, 0.3, 2.8, 0.3, 6.9], "650 to 700": [4.3, 0.286, 2.2, 0.3, 4.8], "700 to 750": [4.2, 0.29, 1.9, 0.27, 4.3], "750 to 800": [4.0, 0.248, 1.4, 0.24, 3.7], "800 to 850": [3.2, 0.214, 0.8, 0.16, 2.9], "850 to 900": [2.0, 0.184, 0.4, 0.1, 2.2], "900 to 950": [0.8, 0.094, 0.1, 0.03, 1.0], "950 to 1000": [0.1, 0.071, 0.0, 0.02, 0.1]}}, "dielectric_response": {"method": "Perturbation theory in r²SCAN+rVV10 by our DFT code, on a shifted 2×2×2 mesh, with the ions' part from the harmonic modes at Γ. One soft mode can dominate that part in a cell, so these are medians over every cell.", "known_error": "These weren't themselves checked against measurements. In 356 oxide cells both constants were a median 2% above those of a method in VASP, whose static constant erred by about 25% against measured oxides. That one was 1.6 to 1.8 times too high for five of nine films with much La or Zr, and only 0.4 to 0.6 of the four highest measured constants, those of Nb₂O₅, SrTa₂O₆, LaLuO₃ and a bismuth borate.", "electronic_dielectric_constant": 3.82, "static_dielectric_constant": 15.8, "mean_born_charges_e": {"Al": 2.98, "Hf": 4.82, "O": -2.26}}, "run_times": ["r²SCAN+rVV10 relaxation, perturbation theory with a field and Allen–Feldman sums in our DFT code, 6 runs (100 to 103 atoms): 577 to 715 s each on 16 vCPUs (AMD EPYC)."]}